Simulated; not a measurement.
{"formula": "CeCuAl3", "space_group": "I4mm", "property": "surface energy and work function", "of": {"face": "(0 0 1)", "terminations": ["half a plane of Ce, with Al at 0.96 Å beneath it as cut", "half a plane of Ce, with Cu at 1.43 Å beneath it as cut"]}, "method": {"name": "r²SCAN on a slab", "program": "dft"}, "notes": ["The cut leaves half of one plane on each side, and a face that ends in a whole plane can have very different values.", "The cut breaks 33.6 Ce–Al (3.14 to 3.40 Å), 11.2 Ce–Cu (3.31 Å) and 5.6 Cu–Al (2.39 Å) bonds per nm², for the two new faces together.", "The slab's two sides differ, so its energy and stress are their means, and any pair of numbers is in the order of the terminations.", "The slab is bare and stoichiometric. A learned potential (PET-OMat) chose its cut and starting positions, from which r²SCAN relaxed it, with its middle held.", "The remaining notes are on the crystal's structure and ground state.", "r²SCAN leaves the 4f electron of trivalent Ce at the Fermi level, which can make an insulator a metal. A partly filled 4f shell has several states in r²SCAN, and a calculation can end in one that is up to 0.1 eV per atom above the lowest.", "r²SCAN can give a metal moments that are too large, or that the real one lacks, and can choose the wrong order."], "caution": "Some of these results are doubtful; see the notes after them.", "structure": {"cell": {"a": 4.228, "c": 10.621}, "sites": [["Ce", "2a", 0, 0, 0], ["Cu", "2a", 0, 0, 0.3655], ["Al", "2a", 0, 0, 0.5907], ["Al", "4b", 0, 0.5, 0.2491]], "relaxed_in": "r²SCAN", "starting_structure": "a calculated one from the Materials Project", "slab": {"atoms": 20, "thickness_A": 10.6, "surface_cell": {"a": 4.23, "b": 8.46, "gamma": 90.0}}}, "values": {"mean_surface_energy_J_per_m2": null, "work_function_eV": null}, "ground_state": {"method": "r²SCAN", "program": "dft", "energy_above_hull_meV_per_atom": 0, "magnetic_order": "antiferromagnetic", "kind_of_order_is_decided_in_this_method": false}, "notes_on_the_results": {"notes": ["Those differ slightly, which adds to the error of any difference between the runs, and can by itself fail a check.", "The slab, or the cell that it's set against, may not have kept the crystal's state of spins and orbitals. So its figures are unreliable, and none is given as a value.", "The remaining notes are on the crystal's structure and ground state.", "The magnetic order is undecided, since the lowest states are too close to rank with confidence."], "on_the_method": {"known_error": "None applies, since it gives no value."}}, "run_times": {"this_property": ["The learned potential PET-OMat, first guess at the structure, which DFT may not use (10 atoms): 12 s on 4 vCPUs (AMD EPYC).", "The learned potential PET-OMat, screening and relaxations of candidate slabs, 3 runs (at most 96 atoms): from 34 s (1 face) to 99 s (12 faces) on 16 vCPUs (Intel Xeon), summing to 2.8 min.", "r²SCAN relaxation in a fixed cell (40 atoms, 25 k-points, spin-polarised, cell with vacuum, 4 steps): 5.2 min on 16 vCPUs (AMD EPYC).", "r²SCAN single point, 4 runs (spin-polarised): from 80 s (10 atoms, 1,225 k-points) to 11 min (40 atoms, 49 k-points, cell with vacuum) on 16 vCPUs (AMD EPYC), summing to 19 min.", "r²SCAN relaxation in a fixed cell, with its SCF unconverged, 4 runs (spin-polarised, cell with vacuum): from 7.0 min (20 atoms, 45 k-points) to 20 min (40 atoms, 36 k-points) on 16 vCPUs (AMD EPYC), summing to 47 min.", "r²SCAN relaxation in a fixed cell, 4 runs (spin-polarised, cell with vacuum): from 23 min (20 atoms, 45 k-points, 4 steps) to 1.8 h (40 atoms, 36 k-points, 5 steps) on 32 vCPUs (AMD EPYC), summing to 3.1 h.", "r²SCAN single point, 4 runs (spin-polarised): from 2.6 min (10 atoms, 1,183 k-points) to 63 min (20 atoms, 169 k-points, cell with vacuum) on 16 vCPUs (AMD EPYC), summing to 1.9 h.", "r²SCAN single point (40 atoms, 65 k-points, spin-polarised, cell with vacuum): 85 min on 32 vCPUs (AMD EPYC).", "r²SCAN single point, with its SCF unconverged (40 atoms, 65 k-points, spin-polarised, cell with vacuum): 25 min on 16 vCPUs (AMD EPYC).", "Together these used 200 vCPU-hours.", "These runs were for 5 cuts of its faces together."]}}